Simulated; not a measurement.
{"formula": "MgCd2ZnO4", "space_group": "Imma", "property": "point defect", "of": {"defect": "Li on Cd's site", "site": ["Cd", "4a", 0, 0, 0]}, "method": {"name": "r²SCAN supercell at one k-point, searched from several starting structures in PBEsol, relaxed in VASP, given its energies by single points in our DFT code, corrected for its size, and set against HSE06's band edges", "program": "VASP 6.6.1 for the supercells' structures, with our DFT code for their energies, our DFT code for the band edges and the permittivity, and pydefect 0.10.1 for the correction", "known_error": "Twenty-four acceptors' levels were 0.26 eV from measured ones on average, and mostly too deep; formation energies were 0.5 eV off for Schottky and Frenkel pairs, nearly all in halides, and a like calculation of neutral oxygen vacancies was 0.8 eV off. All those tests but the oxygen vacancies' had VASP's energies for the supercells, and not our DFT code's. The cells weren't relaxed again in our DFT code, which would usually change the energies only slightly."}, "notes": ["Charges from +1 to −1 were calculated, in a supercell of 96 atoms whose images lie 11.0 Å apart. There, at one mean-value k-point, away from Γ, VASP relaxed eleven defect structures with PBEsol, and then, with r²SCAN, the best at each charge that the defect held. A relaxation stops, often at its first step in the second functional, once it is predicted to gain under 4 meV more in the first or 8 meV in the second, and that gain is counted. One that runs out of steps may have up to 50 meV left. The size correction (after Kumagai and Oba) uses a static permittivity of 17.7 to 18.5 by axis. Of two sites it is on the one that is lowest at a charge of −1, by 0.09 eV in PBEsol. Its other charges were started only there, and on another site its levels may differ.", "The remaining notes are on the crystal's structure and ground state.", "The gap of an oxide of Zn, Cd, In or tetravalent Sn in r²SCAN is often half the real one."], "caution": "Some of these results are doubtful; see the notes after them.", "values": {"host_band_gap_eV": 1.92, "stable_charges": [1, -1], "further_charges_may_be_stable": true, "transition_levels": [{"charges": "+1/-1", "above_valence_band_eV": null, "below_conduction_band_eV": null}], "formation_energy_with_fermi_level_at_valence_band_top_eV": {"+1": null, "-1": 1.52}, "formation_energy_with_fermi_level_in_mid_gap_eV": 0.56, "growth_for_these_energies": {"favours_the_defect": "most", "chemical_potentials_from_elements_at_0_K_eV": {"Li": -2.47, "Cd": -1.41}, "in_equilibrium_with": ["the phases into which the crystal would decompose, in its place", "O₂ gas at 1000 K and 1 bar", "solid CdO from the Materials Project", "solid ZnO from the Materials Project", "solid Li₁₀Zn₄O₉ from the Materials Project"]}}, "structure": {"cell": {"a": 6.327, "b": 6.345, "c": 8.975}, "sites": [["Mg", "4c", 0.25, 0.25, 0.25], ["Cd", "4a", 0, 0, 0], ["Cd", "4d", 0.25, 0.25, 0.75], ["Zn", "4b", 0, 0, 0.5], ["O", "8h", 0, 0.0206, 0.2577], ["O", "8i", 0.2314, 0.25, 0.4894]], "relaxed_in": "r²SCAN", "starting_structure": "a calculated one from the Alexandria database"}, "ground_state": {"method": "r²SCAN", "program": "our DFT code", "energy_above_hull_meV_per_atom": 77, "magnetic_order": "none"}, "notes_on_the_results": {"notes": ["Aligned by the mean electrostatic potential, HSE06's valence-band top lies 0.81 eV below r²SCAN's, and its conduction-band bottom 0.15 eV above r²SCAN's, whose gap is 0.96 eV with the supercell's settings. Unless it is said below, a deep level stays put while those edges move, so its depth changes by that edge's shift.", "The formation energies and levels are from single points in our DFT code with r²SCAN, at the same k-point, on the structures that VASP relaxed: the perfect cell's and the defect's at charges of +1 and −1. The elements' energies are our DFT code's too, as the chemical potentials are. The structures, the spins, the orbitals that decide which states count and the trapped hole's binding are VASP's. So are r²SCAN's own gap and band edges above.", "The level (+1/−1) is where those two charges cross, but the charge 0 may be stable between them, since the search for a trapped hole found only one that has at most a quarter of its orbital on any one atom, and whose depth this method can't give. The charge of +1 may not be stable at all, since the state at a charge of 0 may lie lower.", "At a charge of −1, it has 6 O at 2.28 to 2.34 Å, where Cd had 6 O at 2.32 Å. At a charge of +1, it has 6 O at 1.95 to 2.47 Å, where Cd had 6 O at 2.32 Å, and lies 0.4 Å off the site, and 2 O atoms have moved 0.8 to 0.9 Å towards the defect's site, and two O have formed a bond of 1.56 Å.", "These energies put the crystal 77 meV per atom above its competing phases of other formulas, so it is taken as level with them, which narrows the chemical potentials' range or fixes them.", "These further numbers aren't settled. At a charge of 0 the search for a trapped hole found one that is bound by 0.21 eV, but only 23% of it lies on its leading atom. The distortion that traps the hole costs 0.58 eV, so that its light would peak at 1.14 eV.", "O₂ is taken as no richer than at 1000 K and 1 bar, and all else is at 0 K. With the Fermi level less than 0.40 eV below the conduction-band bottom its energy is below zero, so it would form until it had pushed the Fermi level back. No growth is in equilibrium with so unstable a crystal. Its own atoms' chemical potentials are on average 0.08 eV higher than those that are used, and one element's may be many times that, which would shift the formation energies, but not the levels.", "The level (+1/−1) lies inside r²SCAN's own valence band, and would leave the gap if it moved with that edge to HSE06's. This Li has no valence electron left to give once the defect's charge is −1, so at +1 the further holes are on the host's atoms. Only the nearest neighbours are listed, so longer bonds may be left out.", "With two or more holes, this defect may have a lower structure than the search found, since two O atoms can then bond, and not every pair was tried. So the values that this is likeliest to change aren't given, and the others are for the structures that were found."]}, "run_times": {"this_property": ["Our DFT code, r²SCAN single point, 4 runs: from 14 s (16 atoms, 4×4×4 k-mesh) to 89 s (96 atoms, 1 k-point, charged cell) on 4 vCPUs (Intel Xeon), summing to 3.2 min.", "Our DFT code, HSE06 single point with band energies, 2 runs (16 atoms, 75 k-points): 45 s (bands at 3 k-points) and 59 s (bands at 1 k-point) on 16 vCPUs (AMD EPYC).", "Our DFT code, r²SCAN single point with band energies (16 atoms, 5×5×5 k-mesh, bands at 4 k-points): 6 s on 16 vCPUs (AMD EPYC).", "Our DFT code, r²SCAN DFPT Γ-point phonons, permittivity and Born charges with their ground state (16 atoms, 5×5×5 k-mesh, 7×7×7 k-mesh for the density and further k-points of its own for the field's response): 96 s on 16 vCPUs (AMD EPYC).", "pydefect, finite-size charge corrections, 17 runs: 1 to 3 s each on 4 vCPUs, summing to 37 s.", "Its runs, timed or not, include those on the perfect crystal, and any on an element, but not those behind its hull of competing phases."]}}